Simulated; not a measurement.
{"material": "NbO on GaN(0001)", "family": "contacts to nitride semiconductors", "design": {"semiconductor": "GaN", "face": "(0001)", "contact": "NbO"}, "name": "NbO on GaN(0001)", "semiconductor": "GaN", "semiconductor_face": "(0001)", "contact": "NbO", "contact_structure": "relaxed from COD 1010410", "contact_space_group": "Pm-3m", "spin": "none, so any magnetic order is left out", "terminating_element": null, "segregated_element": null, "method": "Periodic cells of alternating semiconductor and contact, each with two interfaces and its own orientation of the contact, which takes the strain. The learned potential PET-MAD chose each cell's endings and arrangement. Our DFT code then relaxed all but the semiconductor's middle in r²SCAN (PAW, 480 eV). A barrier joins r²SCAN's Fermi level to the bulk's HSE06 band edges through the electrostatic potential in that middle, with spin–orbit coupling in the valence edge. It is the named face's, and the interface energy is the mean of that face's and the opposite one's. The interface energy is against the bulk semiconductor and the strained contact, whose strain energy is the learned potential's, at the chemical potentials given, which are in the middle of any range that is left free, and against the pure element for any added atoms. That with no reservoir has each cell at the potentials that favour it least, of those that the two crystals allow. A relaxation has settled once its forces are under 0.12 eV/Å and the next step promises under 0.03 eV, or once they are under 0.35 eV/Å and two steps have gained under 0.03 eV.", "check_against_measurements": {"summary": "This method failed its comparison with measurements on such contacts. Against published electron barriers of 13 contacts on GaN and AlN, it was 1.16 eV off (root mean square), though studies of n-type and p-type layers differ by more than that among themselves. Within one study, the difference between two contacts was 1.00 eV off, which is worse than the 0.42 eV of predicting none. AlGaN₂, BN, most compounds and interface energies are unchecked. That comparison came before the search was made to favour stoichiometric faces, and a rerun of most of its cases was still worse than predicting none. The calculated gaps of GaN and AlN are 3.15 and 5.61 eV, against a measured 3.43 (Liu et al., MRS Proceedings) and 6.02 (Physical Review B 82, 075208, 2010). So these values are this method's, and aren't known to be a real contact's.", "properties": {}}, "notes": ["on this polar face the barrier is rough, as the potential's slope in the semiconductor's middle is followed in a straight line to the face", "every interface is clean and at 0 K; the search lets the outer 3 to 4 Å of each crystal mix, which for a reactive metal can take up most or all of the contact, as that may be only 11 Å thick", "the search is short and can miss the lowest arrangement, and the barriers have no image lowering or band bending", "the k-mesh is shifted to leave out the zone's centre, so states at a band's very edge aren't sampled; a negative barrier means that the Fermi level lies in the band, and its size is rough", "VASP supplied the band edges' small steps from the k-mesh to the true extrema, and the spin–orbit shift", "in choosing the cells, any more or less N than a stoichiometric face has was priced at whichever end of the semiconductor's range of chemical potentials favours it least", "the search could add or remove outer atoms, so the element that meets the contact needn't be the one that usually ends this face"], "caution": "Some of these results are doubtful; see the notes after them.", "electron_barrier_eV": -0.34, "hole_barrier_eV": 3.5, "hse06_band_gap_eV": 3.15, "interface_energy_J_per_m2": -1.18, "interface_energy_with_no_reservoir_J_per_m2": 1.49, "values_are": "means over the cells", "cells_without_a_result": 0, "barrier_standard_error_eV": 0.27, "barrier_standard_error_is": "from the 0.27 eV by which such a contact's cells usually scatter", "chemical_potentials_against_the_elements_eV": {"Ga": -0.65, "N": -0.65, "Nb": -2.22, "O": -2.22}, "cells": [{"contact_face": "(111)", "contact_strains_percent": [6.9, 6.9], "area_angstrom2": 35.2, "formula": "Ga37N36Nb15O20", "electron_barrier_eV": -0.34, "hole_barrier_eV": 3.5, "interface_energy_J_per_m2": -1.18, "rough_electron_barrier_at_the_opposite_face_eV": 1.03, "k_mesh": [6, 6, 1], "largest_force_eV_per_angstrom": 0.127, "relaxation_settled": true, "thickest_mixed_layer_angstrom": 3.0, "contact_atoms": 35, "contact_atoms_over_3.6_angstrom_from_the_semiconductors": 18, "structure_from_the_learned_potential": {"lattice_angstrom": [[6.377, 0.0, 0.0], [-3.188, 5.523, 0.0], [1.764, -1.032, 37.19]], "species": ["O", "O", "O", "Nb", "Nb", "N", "O", "O", "O", "Nb", "Ga", "N", "N", "N", "O", "Ga", "Ga", "Ga", "Ga", "N", "N", "N", "N", "Ga", "Ga", "Ga", "Ga", "N", "N", "N", "N", "Ga", "Ga", "Ga", "Ga", "N", "N", "N", "N", "Ga", "Ga", "Ga", "Ga", "N", "N", "N", "N", "Ga", "Ga", "Ga", "Ga", "N", "N", "N", "N", "Ga", "Ga", "Ga", "Ga", "N", "N", "N", "N", "Ga", "Ga", "Ga", "Ga", "N", "N", "N", "N", "Ga", "Ga", "Ga", "Ga", "N", "N", "N", "N", "Ga", "Ga", "Ga", "Ga", "O", "O", "O", "O", "Nb", "Nb", "Nb", "O", "O", "O", "Nb", "Nb", "Nb", "O", "O", "O", "Nb", "Nb", "Nb", "O", "O", "O", "Nb", "Nb", "Nb"], "cartesian_positions_angstrom": [[1.532, 4.83, -15.517], [-0.22, 1.793, -15.492], [-1.693, 4.677, -15.396], [3.245, 0.064, -14.339], [4.762, 2.677, -14.305], [0.19, 3.594, -13.396], [4.804, 0.892, -13.221], [3.257, 3.814, -13.213], [1.559, 0.791, -13.156], [1.692, 2.715, -12.839], [6.33, 0.038, -12.567], [1.617, 2.756, -10.793], [6.369, 0.013, -10.684], [-1.584, 2.768, -10.639], [-0.0, 5.523, -10.501], [-0.05, 1.879, -10.054], [3.261, 1.872, -10.046], [-1.602, 4.543, -10.045], [1.596, 4.599, -10.031], [1.599, 4.594, -8.109], [0.018, 1.84, -8.106], [3.181, 1.842, -8.097], [-1.598, 4.613, -8.092], [-1.59, 2.765, -7.469], [3.182, 0.004, -7.461], [0.008, 0.006, -7.452], [1.599, 2.754, -7.444], [-0.001, 0.001, -5.508], [4.785, 2.761, -5.515], [0.003, 5.522, -5.513], [1.596, 2.762, -5.503], [1.595, 4.604, -4.865], [3.193, 1.841, -4.868], [-1.592, 4.601, -4.87], [-0.001, 1.842, -4.866], [1.594, 4.602, -2.917], [3.188, 1.841, -2.917], [-1.594, 4.602, -2.917], [0.0, 1.841, -2.917], [0.0, 0.0, -2.277], [4.783, 2.761, -2.277], [0.0, 5.522, -2.277], [1.594, 2.761, -2.277], [0.0, 0.0, -0.32], [4.783, 2.761, -0.32], [0.0, 5.522, -0.32], [1.594, 2.761, -0.32], [1.594, 4.602, 0.32], [3.188, 1.841, 0.32], [-1.594, 4.602, 0.32], [0.0, 1.841, 0.32], [1.594, 4.602, 2.277], [3.188, 1.841, 2.277], [-1.594, 4.602, 2.277], [0.0, 1.841, 2.277], [0.0, 0.0, 2.917], [4.783, 2.761, 2.917], [0.0, 5.522, 2.917], [1.594, 2.761, 2.917], [-0.002, -0.0, 4.881], [4.781, 2.759, 4.881], [-0.0, 5.522, 4.881], [1.593, 2.76, 4.882], [1.593, 4.601, 5.5], [3.187, 1.841, 5.5], [-1.595, 4.602, 5.494], [-0.0, 1.841, 5.5], [-1.596, 4.601, 7.461], [1.592, 4.599, 7.475], [3.185, 1.84, 7.475], [-0.001, 1.84, 7.475], [-3.186, 5.519, 8.075], [3.182, -0.003, 8.074], [-1.596, 2.766, 8.075], [1.592, 2.76, 8.085], [-3.183, 5.516, 10.051], [-0.012, 5.516, 10.05], [-1.598, 2.77, 10.051], [1.591, 2.76, 10.089], [3.192, 1.836, 10.629], [1.59, 4.609, 10.628], [-0.01, 1.836, 10.629], [-1.598, 4.602, 10.66], [3.354, 1.743, 12.517], [-0.167, 1.743, 12.517], [1.593, 4.791, 12.516], [-1.593, 4.6, 12.584], [4.785, 2.597, 13.706], [3.333, 0.078, 13.705], [6.235, 0.081, 13.71], [0.014, 3.669, 14.847], [3.169, 3.67, 14.838], [1.589, 0.943, 14.838], [3.278, 1.788, 15.936], [-0.106, 1.78, 15.936], [1.596, 4.726, 15.939], [-0.004, 5.53, 17.162], [-3.176, 5.513, 17.174], [-1.605, 2.763, 17.163], [-0.118, 3.75, 18.4], [3.294, 3.71, 18.359], [1.624, 0.816, 18.362], [0.014, 1.875, 19.411], [3.165, 1.849, 19.515], [1.571, 4.581, 19.407], [-3.266, 5.57, 20.601], [-0.106, 5.463, 20.652], [-1.583, 2.889, 20.66]]}, "structure_relaxed_in_r2scan": {"lattice_angstrom": [[6.377, 0.0, 0.0], [-3.188, 5.523, 0.0], [1.754, -1.051, 37.174]], "species": ["O", "O", "O", "Nb", "Nb", "N", "O", "O", "O", "Nb", "Ga", "N", "N", "N", "O", "Ga", "Ga", "Ga", "Ga", "N", "N", "N", "N", "Ga", "Ga", "Ga", "Ga", "N", "N", "N", "N", "Ga", "Ga", "Ga", "Ga", "N", "N", "N", "N", "Ga", "Ga", "Ga", "Ga", "N", "N", "N", "N", "Ga", "Ga", "Ga", "Ga", "N", "N", "N", "N", "Ga", "Ga", "Ga", "Ga", "N", "N", "N", "N", "Ga", "Ga", "Ga", "Ga", "N", "N", "N", "N", "Ga", "Ga", "Ga", "Ga", "N", "N", "N", "N", "Ga", "Ga", "Ga", "Ga", "O", "O", "O", "O", "Nb", "Nb", "Nb", "O", "O", "O", "Nb", "Nb", "Nb", "O", "O", "O", "Nb", "Nb", "Nb", "O", "O", "O", "Nb", "Nb", "Nb"], "cartesian_positions_angstrom": [[1.455, 4.928, -15.602], [-0.323, 1.842, -15.583], [-1.757, 4.738, -15.4], [3.204, 0.12, -14.318], [4.702, 2.702, -14.287], [0.21, 3.583, -13.458], [4.82, 0.894, -13.252], [3.285, 3.83, -13.175], [1.567, 0.761, -13.1], [1.716, 2.706, -12.897], [6.314, 0.051, -12.541], [1.613, 2.753, -10.788], [6.358, 0.017, -10.652], [-1.591, 2.767, -10.632], [-0.003, 5.521, -10.473], [-0.042, 1.889, -10.059], [3.24, 1.88, -10.057], [-1.613, 4.547, -10.057], [1.592, 4.581, -10.034], [1.597, 4.59, -8.095], [0.017, 1.842, -8.09], [3.18, 1.84, -8.088], [-1.599, 4.612, -8.085], [-1.592, 2.764, -7.482], [3.181, 0.001, -7.472], [0.006, 0.005, -7.461], [1.598, 2.752, -7.445], [-0.005, 0.002, -5.502], [4.781, 2.762, -5.511], [-0.0, 5.523, -5.508], [1.593, 2.763, -5.493], [1.591, 4.605, -4.874], [3.19, 1.841, -4.878], [-1.596, 4.602, -4.88], [-0.005, 1.843, -4.876], [1.594, 4.602, -2.917], [3.188, 1.841, -2.917], [-1.594, 4.602, -2.917], [0.0, 1.841, -2.917], [0.0, 0.0, -2.277], [4.783, 2.761, -2.277], [0.0, 5.522, -2.277], [1.594, 2.761, -2.277], [0.0, 0.0, -0.32], [4.783, 2.761, -0.32], [0.0, 5.522, -0.32], [1.594, 2.761, -0.32], [1.594, 4.602, 0.32], [3.188, 1.841, 0.32], [-1.594, 4.602, 0.32], [0.0, 1.841, 0.32], [1.594, 4.602, 2.277], [3.188, 1.841, 2.277], [-1.594, 4.602, 2.277], [0.0, 1.841, 2.277], [0.0, 0.0, 2.917], [4.783, 2.761, 2.917], [0.0, 5.522, 2.917], [1.594, 2.761, 2.917], [-0.003, 0.002, 4.878], [4.78, 2.761, 4.878], [-0.001, 5.524, 4.878], [1.592, 2.763, 4.879], [1.592, 4.603, 5.507], [3.186, 1.842, 5.507], [-1.596, 4.603, 5.501], [-0.002, 1.842, 5.507], [-1.593, 4.601, 7.457], [1.596, 4.6, 7.471], [3.188, 1.841, 7.471], [0.002, 1.841, 7.471], [-3.182, 5.519, 8.093], [3.185, -0.003, 8.093], [-1.593, 2.766, 8.093], [1.595, 2.761, 8.103], [-3.181, 5.518, 10.051], [-0.009, 5.519, 10.051], [-1.596, 2.771, 10.051], [1.592, 2.762, 10.08], [3.193, 1.838, 10.658], [1.593, 4.611, 10.658], [-0.008, 1.838, 10.658], [-1.595, 4.603, 10.696], [3.358, 1.743, 12.511], [-0.165, 1.742, 12.512], [1.598, 4.794, 12.512], [-1.59, 4.6, 12.583], [4.785, 2.604, 13.708], [3.326, 0.076, 13.708], [6.248, 0.076, 13.716], [0.025, 3.667, 14.838], [3.162, 3.688, 14.813], [1.577, 0.941, 14.813], [3.236, 1.813, 15.959], [-0.109, 1.782, 15.946], [1.592, 4.726, 15.946], [-0.021, 5.542, 17.126], [-3.233, 5.548, 17.189], [-1.621, 2.77, 17.127], [-0.152, 3.768, 18.361], [3.154, 3.635, 18.302], [1.618, 0.974, 18.3], [-0.072, 1.915, 19.371], [3.143, 1.868, 19.539], [1.493, 4.632, 19.366], [-3.405, 5.652, 20.558], [-0.109, 5.496, 20.618], [-1.617, 2.878, 20.621]]}}], "notes_on_the_results": {"notes": ["at electron barriers under 0.29 eV the Fermi level is inside r²SCAN's own conduction band, whose electrons may hold the barrier up", "in its cell the two crystals have mixed, so the interface isn't abrupt: the barrier there is that of the mixed layer found, and not of the contact's own crystal and face, and the interface energy includes the heat of that reaction, as far as this thin cell and short search let it go", "the search could add or remove atoms at the chemical potentials given, as if from a reservoir, and the interface energy includes what that gained; had the two crystals been their only source, with pure elements left over, the same cells would give 1.49 J/m², or less if those elements reacted in turn"]}, "run_times": ["structure search with the learned potential PET-MAD (108 atoms): 567 s on 16 vCPUs (AMD EPYC).", "r²SCAN relaxation in our DFT code (108 atoms): 127 s on 16 vCPUs (AMD EPYC).", "r²SCAN single point in our DFT code (108 atoms): 301 s on 16 vCPUs (AMD EPYC)."]}